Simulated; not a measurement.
{"formula": "Rb2Hg2PdCl8", "space_group": "C2/m", "property": "infrared spectrum", "method": {"name": "r²SCAN+rVV10, from the harmonic vibrations at Γ and the Born charges, with the response to a field in r²SCAN", "program": "dft", "known_error": "In our tests of r²SCAN on 200 measured infrared and Raman lines of 41 crystals, half of the frequencies were within 1.6% and nine in ten within 7%, soft ones worst, but no intensity was compared with a measurement."}, "notes": ["By symmetry, the optical modes are 11Ag + 7Bg, seen in Raman spectra alone; and 7Au + 11Bu, seen in infrared spectra alone.", "Only a few kinds of bond are examined in naming a mode's motion, so it may also stretch others.", "The lines are at their harmonic, transverse frequencies. Stability away from Γ wasn't calculated. Intensities are areas, averaged over directions and for a mole of the formula as it's written. A relative one has the largest as 100, and is null where symmetry forbids the line. Brackets give the direction of the field that is absorbed. Only the main shares of the kinetic energy are given.", "The values leave out spin–orbit coupling.", "The remaining notes are on the crystal's structure and ground state.", "In our tests on compounds of Rh, Ir, Pd, Pt or Au with oxygen or a halogen, the gap in r²SCAN+rVV10 was typically 30 to 50% narrower than HSE06's, which may itself be too wide."], "values": {"infrared_active_lines": 18, "strongest_line_cm-1": 324, "its_intensity_km_per_mol": 324, "total_intensity_km_per_mol": 955, "highest_polar_longitudinal_frequency_cm-1": 345, "lines": [{"frequency_cm-1": 26, "symmetry": "Bg", "relative_intensity": null, "raman_active": true, "kinetic_energy": "Hg 86%"}, {"frequency_cm-1": 41, "symmetry": "Au (∥ b)", "relative_intensity": 3, "raman_active": false, "kinetic_energy": "Hg 51%, Rb 17%, Cl 17%"}, {"frequency_cm-1": 44, "symmetry": "Ag", "relative_intensity": null, "raman_active": true, "kinetic_energy": "Hg 72%, Rb 18%"}, {"frequency_cm-1": 47, "symmetry": "Bu (⊥ b)", "relative_intensity": 0, "raman_active": false, "kinetic_energy": "Hg 31%, Cl 29%, Rb 27%"}, {"frequency_cm-1": 48, "symmetry": "Bg", "relative_intensity": null, "raman_active": true, "kinetic_energy": "Rb 79%, Cl 21%"}, {"frequency_cm-1": 54, "symmetry": "Bu (⊥ b)", "relative_intensity": 11, "raman_active": false, "kinetic_energy": "Hg 52%, Rb 28%"}, {"frequency_cm-1": 55, "symmetry": "Au (∥ b)", "relative_intensity": 21, "raman_active": false, "kinetic_energy": "Cl 90%"}, {"frequency_cm-1": 57, "symmetry": "Ag", "relative_intensity": null, "raman_active": true, "kinetic_energy": "Hg 55%, Cl 25%, Rb 20%"}, {"frequency_cm-1": 66, "symmetry": "Ag", "relative_intensity": null, "raman_active": true, "kinetic_energy": "Rb 50%, Hg 40%"}, {"frequency_cm-1": 73, "symmetry": "Au (∥ b)", "relative_intensity": 10, "raman_active": false, "kinetic_energy": "Rb 51%, Pd 25%, Cl 24%"}, {"frequency_cm-1": 74, "symmetry": "Bg", "relative_intensity": null, "raman_active": true, "kinetic_energy": "Cl 96%"}, {"frequency_cm-1": 76, "symmetry": "Ag", "relative_intensity": null, "raman_active": true, "kinetic_energy": "Rb 86%"}, {"frequency_cm-1": 76, "symmetry": "Bu (⊥ b)", "relative_intensity": 28, "raman_active": false, "kinetic_energy": "Rb 44%, Pd 27%, Cl 26%"}, {"frequency_cm-1": 87, "symmetry": "Bg", "relative_intensity": null, "raman_active": true, "kinetic_energy": "Cl 93%"}, {"frequency_cm-1": 91, "symmetry": "Au (∥ b)", "relative_intensity": 8, "raman_active": false, "kinetic_energy": "Cl 93%"}, {"frequency_cm-1": 92, "symmetry": "Bu (⊥ b)", "relative_intensity": 20, "raman_active": false, "kinetic_energy": "Rb 50%, Pd 33%, Cl 16%"}, {"frequency_cm-1": 106, "symmetry": "Ag", "relative_intensity": null, "raman_active": true, "kinetic_energy": "Cl 96%"}, {"frequency_cm-1": 107, "symmetry": "Bg", "relative_intensity": null, "raman_active": true, "kinetic_energy": "Cl 92%"}, {"frequency_cm-1": 108, "symmetry": "Bu (⊥ b)", "relative_intensity": 5, "raman_active": false, "kinetic_energy": "Cl 82%"}, {"frequency_cm-1": 116, "symmetry": "Bu (⊥ b)", "relative_intensity": 30, "raman_active": false, "kinetic_energy": "Cl 79%"}, {"frequency_cm-1": 121, "symmetry": "Bg", "relative_intensity": null, "raman_active": true, "kinetic_energy": "Cl 85%"}, {"frequency_cm-1": 122, "symmetry": "Ag", "relative_intensity": null, "raman_active": true, "kinetic_energy": "Cl 78%, Rb 19%"}, {"frequency_cm-1": 128, "symmetry": "Au (∥ b)", "relative_intensity": 0, "raman_active": false, "kinetic_energy": "Cl 98%"}, {"frequency_cm-1": 152, "symmetry": "Ag", "relative_intensity": null, "raman_active": true, "kinetic_energy": "Cl 99%"}, {"frequency_cm-1": 162, "symmetry": "Bu (⊥ b)", "relative_intensity": 13, "raman_active": false, "kinetic_energy": "Cl 71%, Pd 23%"}, {"frequency_cm-1": 175, "symmetry": "Au (∥ b)", "relative_intensity": 2, "raman_active": false, "kinetic_energy": "Cl 91%"}, {"frequency_cm-1": 198, "symmetry": "Ag", "relative_intensity": null, "raman_active": true, "kinetic_energy": "Cl 96%"}, {"frequency_cm-1": 201, "symmetry": "Bu (⊥ b)", "relative_intensity": 6, "raman_active": false, "kinetic_energy": "Cl 89%"}, {"frequency_cm-1": 271, "symmetry": "Bg", "relative_intensity": null, "raman_active": true, "kinetic_energy": "Cl 100%", "motion": "stretches Pd–Cl"}, {"frequency_cm-1": 278, "symmetry": "Ag", "relative_intensity": null, "raman_active": true, "kinetic_energy": "Cl 100%", "motion": "stretches Hg–Cl"}, {"frequency_cm-1": 286, "symmetry": "Bu (⊥ b)", "relative_intensity": 2, "raman_active": false, "kinetic_energy": "Cl 100%", "motion": "stretches Hg–Cl"}, {"frequency_cm-1": 307, "symmetry": "Ag", "relative_intensity": null, "raman_active": true, "kinetic_energy": "Cl 100%", "motion": "stretches Pd–Cl"}, {"frequency_cm-1": 324, "symmetry": "Bu (⊥ b)", "relative_intensity": 100, "raman_active": false, "kinetic_energy": "Cl 67%, Pd 19%", "motion": "stretches Hg–Cl and Pd–Cl"}, {"frequency_cm-1": 325, "symmetry": "Au (∥ b)", "relative_intensity": 28, "raman_active": false, "kinetic_energy": "Cl 57%, Pd 43%", "motion": "stretches Pd–Cl"}, {"frequency_cm-1": 337, "symmetry": "Bu (⊥ b)", "relative_intensity": 7, "raman_active": false, "kinetic_energy": "Cl 68%, Pd 21%", "motion": "stretches Pd–Cl and Hg–Cl"}, {"frequency_cm-1": 339, "symmetry": "Ag", "relative_intensity": null, "raman_active": true, "kinetic_energy": "Cl 78%, Hg 22%", "motion": "stretches Hg–Cl"}]}, "structure": {"cell": {"a": 11.426, "b": 6.698, "c": 9.665, "beta": 109.36}, "sites": [["Rb", "4i", 0.3969, 0, 0.172], ["Hg", "4i", 0.1335, 0, 0.4015], ["Pd", "2a", 0, 0, 0], ["Cl", "4i", 0.0844, 0, 0.6937], ["Cl", "4i", 0.3503, 0, 0.5051], ["Cl", "8j", 0.1341, 0.2412, 0.1361]], "relaxed_in": "r²SCAN+rVV10", "starting_structure": "a calculated one from the Materials Project"}, "ground_state": {"method": "r²SCAN+rVV10", "program": "dft", "energy_above_hull_meV_per_atom": 0, "magnetic_order": "none"}, "notes_on_the_results": {"notes": ["The Born charges, as means over directions and each element's atoms, are 1.28 for Rb, 2.06 for Hg, 0.97 for Pd and −0.96 for Cl. A line's dipole needn't follow from the mean Born charges, since their principal values run from 1.38 to 2.48 for Hg, from 0.19 to 1.56 for Pd and from −1.55 to −0.48 for Cl."]}, "run_times": {"this_property": ["r²SCAN+rVV10 finite-difference Γ-point phonons with their ground state (13 atoms, 48 k-points): 66 s on 16 vCPUs (AMD EPYC).", "r²SCAN DFPT permittivity and Born charges with their ground state (13 atoms, 48 k-points, further k-points of its own for the field's response): 20 s on 16 vCPUs (AMD EPYC).", "Together these used 23 vCPU-minutes."]}}